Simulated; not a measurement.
{"formula": "ScMgIn", "space_group": "P-62m", "property": "electric field gradients and quadrupole couplings", "method": {"name": "r²SCAN", "program": "dft", "known_error": "In our tests on 74 crystals, 83 quadrupole couplings of various elements lay typically 10% from the measured ones, and within 25% four times in five, though small ones can be far off."}, "notes": ["The gradients are for atoms at rest. Vzz is the tensor's principal value of largest size. A coupling is the size of eQVzz/h, for the isotope's tabulated quadrupole moment Q (Stone, IAEA, INDC(NDS)-0833, 2021). A site's number counts its element's sites in the structure's order.", "Spin–orbit coupling is left out, which can move the gradients at and beside In. In our tests it moved some heavy elements' by next to nothing, and Bi's in Bi₂Se₃ by over half."], "caution": "Some of these results are doubtful; see the notes after them.", "structure": {"cell": {"a": 7.27, "c": 4.488}, "sites": [["Sc", "3f", 0.4375, 0, 0], ["Mg", "3g", 0.7568, 0, 0.5], ["In", "1a", 0, 0, 0], ["In", "2d", "1/3", "2/3", 0.5]], "relaxed_in": "r²SCAN", "starting_structure": "a calculated one from the Alexandria database"}, "values": {"sites": {"Sc": {"Vzz_1e21_V_per_m2": 2.37, "asymmetry": 0.77, "isotope": "45Sc", "quadrupole_coupling_size_MHz": 12.6, "highest_NQR_line_MHz": 2.53}, "Mg": {"Vzz_1e21_V_per_m2": -0.27, "asymmetry": 0.58, "isotope": "25Mg", "quadrupole_coupling_size_MHz": 1.28, "highest_NQR_line_MHz": 0.363}, "In1": {"Vzz_1e21_V_per_m2": -6.05, "asymmetry": 0.0, "Vzz_axis": "along c", "isotope": "115In", "quadrupole_coupling_size_MHz": 113, "highest_NQR_line_MHz": 18.8}, "In2": {"Vzz_1e21_V_per_m2": -5.89, "asymmetry": 0.0, "Vzz_axis": "along c", "isotope": "115In", "quadrupole_coupling_size_MHz": 110, "highest_NQR_line_MHz": 18.3}}}, "ground_state": {"method": "r²SCAN", "program": "dft", "energy_above_hull_meV_per_atom": 18, "magnetic_order": "none"}, "notes_on_the_results": {"notes": ["By Löwdin's projections, In1's p orbital along the axis of Vzz holds 1.31 electrons, and the two across it 1.18 each on average; In2's p orbital along the axis of Vzz holds 1.14 electrons, and the two across it 1.12 each on average. These counts move charge from anions to cations, so they compare only between sites with like neighbours, and to about 0.03 electron. In our tests an imbalance of under 0.2 electron followed the gradient poorly.", "At Sc and Mg, a coarser mesh of k-points may change the gradient by up to a quarter, or by 0.04 × 10²¹ V/m² where it is small.", "The remaining notes are on the crystal's structure and ground state.", "Another structure of this formula, one from Alexandria in space group P6_3/mmc, lies 14 meV per atom below the crystal."]}, "run_times": {"this_property": ["r²SCAN single point with electric field gradients (9 atoms, 2,592 k-points): 20 s on 16 vCPUs (Intel Xeon).", "r²SCAN single point with electric field gradients (9 atoms, 1,134 k-points): 56 s on 4 vCPUs (Intel Xeon).", "r²SCAN single point (9 atoms, 539 k-points): 22 s on 4 vCPUs (Intel Xeon).", "Together these used 11 vCPU-minutes."]}}